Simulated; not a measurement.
{"formula": "PbMn3(PO4)3", "space_group": "Imma", "property": "altermagnetism and spin splitting", "method": {"name": "r²SCAN+U (U = 1.7 eV on Mn)", "program": "dft", "known_error": "Its classing of a given order agreed with a second analysis for all 137 antiferromagnets in our tests, so it is as sure as the calculated order and structure."}, "notes": ["The values leave out spin–orbit coupling.", "The remaining notes are on the crystal's structure and ground state.", "In our tests on oxides of divalent Mn or Ni, the gap in r²SCAN with a U was mostly too narrow, by up to 1.8 eV.", "r²SCAN+U can choose the wrong magnetic order, or give one to a crystal that really has none."], "caution": "The crystal's structure or ground state is in some doubt; see the notes after the results.", "values": {"is_altermagnet": false, "largest_spin_moment_within_a_sphere_μB": 4.23, "best_other_order_less_best_altermagnet_meV_per_magnetic_atom": -8.1}, "structure": {"cell": {"a": 10.328, "b": 13.917, "c": 6.661}, "sites": [["Pb", "4e", 0, 0.25, 0.3864], ["Mn", "4a", 0, 0, 0], ["Mn", "8g", 0.25, 0.6325, 0.25], ["P", "4e", 0, 0.25, 0.908], ["P", "8g", 0.25, 0.073, 0.25], ["O", "8h", 0, 0.1602, 0.0403], ["O", "8i", 0.1181, 0.25, 0.7645], ["O", "16j", 0.1385, -0.0007, 0.1986], ["O", "16j", 0.2076, 0.1333, 0.4287]], "relaxed_in": "r²SCAN+U (U = 1.7 eV on Mn)", "starting_structure": "a measured one from the Crystallography Open Database"}, "ground_state": {"method": "r²SCAN+U", "program": "dft", "energy_above_hull_meV_per_atom": 0, "magnetic_order": "antiferromagnetic"}, "notes_on_the_results": {"notes": ["In the calculated order, spins are opposed in all of the Mn2–Mn2 pairs at 3.27 Å and in none of the Mn1–Mn2 pairs at 3.58 Å. An element's sites are numbered as they come in the structure. The real crystal's pattern can be another.", "It isn't an altermagnet, since a translation takes one spin's atoms to the other's, which makes the two spins' bands the same at every k-point. Of the orders that were searched, the best altermagnet lies 8.1 meV per Mn higher. That compares the best order of each sort on the structure and k-points of the search's rougher runs, and so leaves out what each gains by relaxing.", "The remaining notes are on the crystal's structure and ground state.", "The ground state's band edges weren't searched for again with spin–orbit coupling, so its gap with that may be too wide."]}}